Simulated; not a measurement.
{"formula": "RbNbTe2", "space_group": "P-6m2", "property": "relaxed structure and formation energy", "method": {"name": "r²SCAN+rVV10", "program": "dft"}, "notes": ["A learned potential took the relaxation's first steps, and DFT finished it. No distortion of lower symmetry was looked for, except any that an order of spins or orbitals brings, so the crystal may be unstable against one.", "The values with spin–orbit coupling rest on a further run, with no atom moved. All the others leave it out.", "The hull is built from a list of measured and predicted phases of these elements, in the same method. Most of those were relaxed by a learned potential and then loosely by DFT, which in a few left the potential's cell as it was.", "In our tests the cohesive energies of 22 transition metals missed by 0.4 eV per atom on average, and a compound carries its elements' errors in proportion.", "The formation energy is relative to bcc Rb, bcc Nb and trigonal Te.", "Our list of phases has no other structure of this formula, so none was compared.", "Without spin–orbit coupling, a narrow gap in r²SCAN+rVV10 of a compound of Sb, Te, Hg or Tl can be too wide as well as too narrow."], "structure": {"cell": {"a": 3.859, "c": 9.018}, "sites": [["Rb", "1a", 0, 0, 0], ["Nb", "1b", 0, 0, 0.5], ["Te", "2h", "1/3", "2/3", 0.307]], "relaxed_in": "r²SCAN+rVV10", "before_relaxation": {"source": "a calculated one from the Alexandria database", "space_group": "P-6m2", "cell": {"a": 3.892, "c": 9.105}, "sites": [["Rb", "1a", 0, 0, 0], ["Nb", "1b", 0, 0, 0.5], ["Te", "2h", "1/3", "2/3", 0.3085]]}}, "values": {"formation_energy_eV_per_atom": -0.773, "energy_above_hull_meV_per_atom": 71, "cohesive_energy_eV_per_atom": 3.93, "band_gap_eV": 0.79, "gap_is_direct": false, "least_direct_gap_eV": 0.86, "density_g_per_cm3": 6.19, "volume_Å3_per_atom": 29.07, "magnetic_order": "none", "formation_energy_with_spin_orbit_eV_per_atom": -0.766, "band_gap_with_spin_orbit_eV": 0.77, "least_direct_gap_with_spin_orbit_eV": 0.77, "dimensions_of_bonding": 3, "is_polar": false, "nearest_neighbours_Å": {"Nb–Te": 2.83, "Rb–Te": 3.55}, "neighbours": {"Rb": "6 Te at 3.55 Å", "Nb": "6 Te at 2.83 Å [NbTe₆ trigonal prism]", "Te": "3 Nb at 2.83 Å and 3 Rb at 3.55 Å"}, "shortest_distances_of_other_pairs_Å": {"Rb–Rb": 3.86, "Nb–Nb": 3.86}, "lowest_mixture_of_other_formulas": [{"formula": "Rb3NbTe4", "space_group": "Pnma", "share_of_atoms": 0.576, "formation_energy_eV_per_atom": -0.991, "structure_is_by_analogy": true}, {"formula": "RbNb12Te16", "space_group": "Cm", "share_of_atoms": 0.246, "formation_energy_eV_per_atom": -0.616, "structure_is_by_analogy": true}, {"formula": "RbNb3Te3", "space_group": "P2_1/m", "share_of_atoms": 0.178, "formation_energy_eV_per_atom": -0.685, "structure_is_from": "OQMD"}], "energy_above_that_mixture_meV_per_atom": 71}, "notes_on_the_results": {"notes": ["Through its 6 Te, Nb shares edges with 6 Nb. That count leaves out Rb.", "No moments survive from a start with parallel spins.", "The band gap is indirect, from A to K. The least direct gap lies at K."], "on_the_method": {"known_error": "On compounds with a large volume per atom in our tests, it missed measured formation enthalpies by 0.06 eV per atom and volumes by 1.7% on average. Its competing phases and elements may have used any of our builds. Put on one zero, their energies agreed within 0.13 meV per atom in nine of ten, but about one magnetic run in fifty ended in another state."}}, "run_times": {"relaxation_and_ground_state": ["The learned potential PET-MAD, first guess at the structure, which DFT may not use (4 atoms): 14 s on 4 vCPUs (AMD EPYC).", "r²SCAN+rVV10 single point, 3 runs (4 atoms): from 7 s (147 k-points) to 9 s (400 k-points) on 4 vCPUs (Intel Xeon), summing to 25 s.", "r²SCAN+rVV10 relaxation (4 atoms, 256 k-points, 5 steps): 15 s on 4 vCPUs (Intel Xeon).", "r²SCAN+rVV10 single point with band energies, 2 runs (4 atoms, 256 k-points): 12 s (bands at 22 k-points) and 16 s (bands at 105 k-points) on 4 vCPUs (Intel Xeon).", "r²SCAN+rVV10+SOC single point with band energies (4 atoms, 147 k-points, bands at 9 k-points): 16 s on 4 vCPUs (Intel Xeon).", "Together these used 6.5 vCPU-minutes."]}}